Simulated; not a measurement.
{"formula": "Ti6InGa", "space_group": "Pm-3", "property": "electric field gradients and quadrupole couplings", "method": {"name": "r²SCAN", "program": "dft", "known_error": "In our tests on 74 crystals, none a known magnet or with a U, 83 quadrupole couplings lay typically 10% from the measured ones, but small ones can be far off, and in four salts with nearly degenerate d orbitals Fe's Mössbauer splittings were mostly 1.6 to 3 times too large."}, "notes": ["The gradients are for atoms at rest. Vzz is the tensor's principal value of largest size. A coupling is the size of eQVzz/h, for the isotope's tabulated quadrupole moment Q (Stone, IAEA, INDC(NDS)-0833, 2021).", "Spin–orbit coupling is left out, which can move the gradients at and beside In. In our tests it moved some heavy elements' by next to nothing, and Bi's in Bi₂Se₃ by over half.", "The remaining notes are on the crystal's structure and ground state.", "r²SCAN can give a metal moments that are too large, or that the real one lacks, and can choose the wrong order."], "caution": "Some of these results are doubtful; see the notes after them.", "values": {"sites": {"Ti": {"Vzz_1e21_V_per_m2": 2.88, "asymmetry": 0.01, "Vzz_axis": "along ⟨100⟩ (towards a neighbouring Ti)", "isotope": "49Ti", "quadrupole_coupling_size_MHz": 17.2, "highest_NQR_line_MHz": 3.69}, "In": {"Vzz_1e21_V_per_m2": 0.15, "asymmetry": 0.62, "isotope": "115In", "quadrupole_coupling_size_MHz": 2.89, "highest_NQR_line_MHz": 0.466}, "Ga": {"Vzz_1e21_V_per_m2": 0.18, "asymmetry": 0.85, "isotope": "69Ga", "quadrupole_coupling_size_MHz": 0.743, "highest_NQR_line_MHz": 0.414}}}, "structure": {"cell": {"a": 5.158}, "sites": [["Ti", "6f", 0.2546, 0, 0.5], ["In", "1a", 0, 0, 0], ["Ga", "1b", 0.5, 0.5, 0.5]], "relaxed_in": "r²SCAN", "starting_structure": "a calculated one from the Open Quantum Materials Database"}, "ground_state": {"method": "r²SCAN", "program": "dft", "energy_above_hull_meV_per_atom": 28, "magnetic_order": "antiferromagnetic"}, "notes_on_the_results": {"notes": ["Among the atoms of Ti, Vzz lies along 3 different directions.", "At In and Ga, a coarser mesh of k-points may change the gradient by up to a quarter, or by 0.04 × 10²¹ V/m² where it is small.", "The gradients are those of the magnetic state, whose order, uneven filling of the orbitals or slight distortion can give a site a gradient or an asymmetry that the structure's symmetry forbids. Where it makes a site's atoms differ, the largest is given. Vzz runs from +2.35 to +2.88 at Ti. An NQR line leaves out the hyperfine field of that order, which would split it.", "Where the asymmetry is near 1, Vzz's sign and axis say little."]}, "run_times": {"this_property": ["r²SCAN single point with electric field gradients, 2 runs (16 atoms, spin-polarised): 46 s (320 k-points) and 62 s (700 k-points) on 16 vCPUs (AMD EPYC)."]}}